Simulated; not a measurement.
{"series": "Permittivity and gap: anatase TiO₂ with 1 In for Ti in 16 formula units, made neutral, in the lowest arrangement found, stress-free", "what_changes": "what makes it neutral", "about": "These values are gathered from the members' own records, and the series may have further members that aren't given here. A pair of members is compared in the methods that have both. The methods disagree on it if two put it in opposite orders, each by more than any stated margin, and it's otherwise too close to tell if one is within that margin. Signs are counted likewise. A percentage is null where the mean size is within the margin. Agreement between methods doesn't show that they're right.", "quantities": [{"quantity": "1000 over the mean static permittivity", "methods_and_checks": ["DFT in VASP at 0 K, in small ordered cells, from structures that the learned potential PET-MAD proposed. Each functional has its own relaxations. A ferroelectric cell's permittivity is that of one frozen domain. So a dopant or strain that makes it more polar can lower it here, and yet raise it at room temperature, by bringing the Curie point nearer. No such permittivity has a check against measurements. Of the checks against measurements that bear on such cells, r²SCAN+rVV10 passed 1 and missed 3, as the members' records say. It missed the check of changes with doping and alloying. A doped cell is one arrangement in one shape of cell, either of which can decide the sign of a change."], "members": [{"member": "1 Cl for O", "note": "By formal charges, its ions' shifts give a polarisation in µC/cm² of 4.8 in r²SCAN+rVV10, 6 in PBEsol and 3.9 in the LDA. Its own record lists a doubt.", "PBEsol": 14.8}, {"member": "1 F for O", "note": "By formal charges, its ions' shifts give a polarisation in µC/cm² of 1.8 in r²SCAN+rVV10, 2 in PBEsol and 1.8 in the LDA. Its own record lists a doubt.", "PBEsol": 11.3}, {"member": "1 P for Ti", "note": "As the cell repeats, its added In and P atoms form endless rows of sites under 4 Å apart. By formal charges, its ions' shifts give a polarisation in µC/cm² of 9.2 in r²SCAN+rVV10, 9.1 in PBEsol and 8.5 in the LDA. Its own record lists a doubt.", "PBEsol": 17.2}, {"member": "1 Sb for Ti", "note": "By formal charges, its ions' shifts give a polarisation in µC/cm² of 1.3 in r²SCAN+rVV10, 1.6 in PBEsol and 1.1 in the LDA. Its own record lists a doubt.", "PBEsol": 19.6}, {"member": "1 Ta for Ti", "note": "As the cell repeats, its added In and Ta atoms form endless rows of sites under 4 Å apart. By formal charges, its ions' shifts give a polarisation in µC/cm² of 0.8 in r²SCAN+rVV10, 1.2 in PBEsol and 0.3 in the LDA. Its own record lists a doubt.", "PBEsol": 17.5}, {"member": "1 V for Ti", "note": "By formal charges, its ions' shifts give a polarisation in µC/cm² of 5.5 in r²SCAN+rVV10, 5.7 in PBEsol and 5.3 in the LDA. Its own record lists a doubt.", "PBEsol": 11.9}, {"member": "1 interstitial H", "note": "By formal charges, its ions' shifts give a polarisation in µC/cm² of 1.9 in r²SCAN+rVV10, 2.4 in PBEsol and 1.5 in the LDA. Its own record lists a doubt.", "PBEsol": 16.4}, {"member": "1 interstitial Li", "note": "By formal charges, its ions' shifts give a polarisation in µC/cm² of 1.3 in r²SCAN+rVV10, 1.9 in PBEsol and 1 in the LDA. Its own record lists a doubt.", "PBEsol": 15.7}], "agreement": {"margin": 0.4, "all methods": {"on_each_member's_sign": {"agree": 8, "disagree": 0}, "on_each_pair's_order": {"agree": 5, "disagree": 21, "too_close_to_tell": 2}}}}, {"quantity": "the permittivity between fields of ±1 MV/cm along the most polarisable axis", "methods_and_checks": ["DFT in VASP at 0 K, in small ordered cells, from structures that the learned potential PET-MAD proposed. Each functional has its own relaxations. Of the checks against measurements that bear on such cells, r²SCAN+rVV10 passed none and missed 1, as the members' records say. A doped cell is one arrangement in one shape of cell, either of which can decide the sign of a change."], "members": [{"member": "1 Cl for O", "note": "Its own record lists a doubt.", "PBEsol": 90.3}, {"member": "1 F for O", "note": "Its own record lists a doubt.", "PBEsol": 80.4}, {"member": "1 P for Ti", "note": "As the cell repeats, its added In and P atoms form endless rows of sites under 4 Å apart. Its own record lists a doubt.", "PBEsol": 65.5}, {"member": "1 Sb for Ti", "note": "The field switches it in PBEsol. Its own record lists a doubt.", "PBEsol": 80.1}, {"member": "1 Ta for Ti", "note": "As the cell repeats, its added In and Ta atoms form endless rows of sites under 4 Å apart. Its own record lists a doubt.", "PBEsol": 69.5}, {"member": "1 V for Ti", "note": "The field switches it in the LDA. Its own record lists a doubt.", "PBEsol": 74.2}, {"member": "1 interstitial H", "note": "Its own record lists a doubt.", "PBEsol": 77.6}, {"member": "1 interstitial Li", "note": "The field switches it in PBEsol. Its own record lists a doubt.", "PBEsol": 90.4}], "agreement": {"margin": 2.2, "all methods": {"on_each_member's_sign": {"agree": 8, "disagree": 0}, "on_each_pair's_order": {"agree": 19, "disagree": 5, "too_close_to_tell": 4}}}}, {"quantity": "the gap, in eV", "methods_and_checks": ["DFT in VASP at 0 K, in small ordered cells, from structures that the learned potential PET-MAD proposed. Each functional has its own relaxations, but for the hybrids and any G₀W₀, which are on the r²SCAN+rVV10 structures. Of the checks against measurements that bear on such cells, HSE06 passed 1 and missed none, as the members' records say. A doped cell is one arrangement in one shape of cell, either of which can decide the sign of a change."], "members": [{"member": "1 Cl for O", "note": "Its own record lists a doubt.", "PBEsol": 2.15, "HSE06": 3.68, "dielectric-dependent hybrid": 3.54}, {"member": "1 F for O", "note": "Its own record lists a doubt.", "PBEsol": 2.18, "HSE06": 3.71, "dielectric-dependent hybrid": 3.6}, {"member": "1 P for Ti", "note": "As the cell repeats, its added In and P atoms form endless rows of sites under 4 Å apart. Its own record lists a doubt.", "PBEsol": 2.13, "HSE06": 3.66, "dielectric-dependent hybrid": 3.6}, {"member": "1 Sb for Ti", "note": "Its own record lists a doubt.", "PBEsol": 2.23, "HSE06": 3.77, "dielectric-dependent hybrid": 3.69}, {"member": "1 Ta for Ti", "note": "As the cell repeats, its added In and Ta atoms form endless rows of sites under 4 Å apart. Its own record lists a doubt.", "PBEsol": 2.16, "HSE06": 3.69, "dielectric-dependent hybrid": 3.58}, {"member": "1 V for Ti", "note": "Its own record lists a doubt.", "PBEsol": 2.04, "HSE06": 3.48, "dielectric-dependent hybrid": 3.38}, {"member": "1 interstitial H", "note": "Its own record lists a doubt.", "PBEsol": 2.16, "HSE06": 3.7, "dielectric-dependent hybrid": 3.58}, {"member": "1 interstitial Li", "note": "Its own record lists a doubt.", "PBEsol": 2.07, "HSE06": 3.59, "dielectric-dependent hybrid": 3.46}], "agreement": {"margin": 0.02, "all methods": {"on_each_member's_sign": {"agree": 8, "disagree": 0}, "on_each_pair's_order": {"agree": 18, "disagree": 1, "too_close_to_tell": 9}}}}]}